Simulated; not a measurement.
{"series": "NH3* + O* → NH2* + OH* on Ir(111)", "what_changes": "the layer that covers the face", "about": "These values are gathered from the members' own records, and the series may have further members that aren't given here. A pair of members is compared in the methods that have both. The methods disagree on it if two put it in opposite orders, each by more than any stated margin, and it's otherwise too close to tell if one is within that margin. Signs are counted likewise. A percentage is null where the mean size is within the margin. Agreement between methods doesn't show that they're right.", "quantities": [{"quantity": "the top above the reactants, in eV", "methods_and_checks": ["Plane-wave PAW DFT. rev-vdW-DF2 made the structures and vibrations, from starts that learned potentials proposed, and r²SCAN+rVV10, optB88-vdW and RPBE are single points on those structures. optB88-vdW is close kin to rev-vdW-DF2, so their agreement shows little. RPBE has no dispersion, so it binds large fragments too weakly, to the slab and to each other. A star marks what is adsorbed. Energies are electronic, with no zero-point energy unless they say so. PET-MAD ran with D3 dispersion. A covered cell keeps its whole layer, and no barrier to getting through that is counted. Against 15 barriers of small molecules on Ru, Rh, Ir and NiAl, derived from measurements (three are those of functionals that match molecular beams, one of them RPBE), the mean absolute error was 0.41 eV (46% of the mean size) in rev-vdW-DF2, 0.50 (55%) in r²SCAN+rVV10, 0.35 (39%) in optB88-vdW and 0.16 (18%) in RPBE. On average rev-vdW-DF2 put the 7 from the gas 0.56 eV (77%) too low, the 5 splittings on the surface 0.29 eV (31%) too low and the 3 recombinations 0.28 eV (22%) too high. In rev-vdW-DF2, 29 differences between them of over 0.2 eV (0.87 on average) were 58% off, and 86% had the right sign. So rev-vdW-DF2 missed our pass mark (0.2 eV and 25%, with differences under 50% off and 85% right in sign). RPBE met it. Trends between faces are barely tested. No measured case had a halogen, a precursor or a large ligand, or was on Mo or a silicide. That check is of clean faces. Among spectators only two values were checked, water's binding among O on Ru and CO's barrier to burning among O on Rh (with 0.44 of a layer, against the measured 0.5), and the mean absolute error was 0.18 eV (20% of the mean size) in rev-vdW-DF2, 0.33 (37%) in r²SCAN+rVV10, 0.18 (21%) in optB88-vdW and 0.27 (30%) in RPBE. These are too few for a pass."], "members": [{"member": "none", "rev-vdW-DF2": 1.03, "r²SCAN+rVV10": 1.13, "optB88-vdW": 1.02, "RPBE": 0.96}, {"member": "CN*, 7 in the cell, or 6.8 a nm²", "note": "Its own record lists doubts. ", "rev-vdW-DF2": 1.41, "r²SCAN+rVV10": 1.5, "optB88-vdW": 1.5, "RPBE": 1.6}, {"member": "O*, 8 in the cell, or 7.8 a nm²", "rev-vdW-DF2": 0.71, "r²SCAN+rVV10": 0.89, "optB88-vdW": 0.71, "RPBE": 0.61}, {"member": "O*, 10 in the cell, or 9.7 a nm²", "note": "Its own record lists doubts. ", "rev-vdW-DF2": 0.7, "r²SCAN+rVV10": 0.92, "optB88-vdW": 0.7, "RPBE": 0.59}], "agreement": {"margin": 0.05, "all methods but RPBE": {"on_each_member's_sign": {"agree": 4, "disagree": 0}, "on_each_pair's_order": {"agree": 5, "disagree": 0, "too_close_to_tell": 1}}, "all methods": {"on_each_member's_sign": {"agree": 4, "disagree": 0}, "on_each_pair's_order": {"agree": 5, "disagree": 0, "too_close_to_tell": 1}}, "r²SCAN+rVV10 against rev-vdW-DF2": {"on_each_member's_sign": {"agree": 4, "disagree": 0}, "on_each_pair's_order": {"agree": 5, "disagree": 0, "too_close_to_tell": 1}, "mean_difference": 0.148, "mean_absolute_difference_as_percent_of_the_mean_size": 15.3, "mean_absolute_difference_in_changes_between_members_as_percent_of_their_mean_size": 19.2}, "optB88-vdW against rev-vdW-DF2": {"on_each_member's_sign": {"agree": 4, "disagree": 0}, "on_each_pair's_order": {"agree": 5, "disagree": 0, "too_close_to_tell": 1}, "mean_difference": 0.02, "mean_absolute_difference_as_percent_of_the_mean_size": 2.6, "mean_absolute_difference_in_changes_between_members_as_percent_of_their_mean_size": 12.2}, "RPBE against rev-vdW-DF2": {"on_each_member's_sign": {"agree": 4, "disagree": 0}, "on_each_pair's_order": {"agree": 5, "disagree": 0, "too_close_to_tell": 1}, "mean_difference": -0.0225, "mean_absolute_difference_as_percent_of_the_mean_size": 12.2, "mean_absolute_difference_in_changes_between_members_as_percent_of_their_mean_size": 38.0}}}]}